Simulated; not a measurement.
{"formula": "LaRu4Sb12", "space_group": "Im-3", "property": "dilute substitutional solute", "of": {"solute": "Al"}, "method": {"name": "r²SCAN supercell, relaxed in a fixed cell and corrected for its strain", "program": "dft", "known_error": "In pure non-magnetic metals, plain r²SCAN missed 22 measured heats of solution by 0.13 eV on average and up to 0.5, 32 changes of volume by 0.6 Å³ and up to 3.8, with transition metals' the worst, and 18 bindings with a vacancy by 0.07 eV and up to 0.2, and all three heats at saturation were 0.3 to 0.7 eV too high; no compound was checked."}, "notes": ["One atom of Al took the place of one of Ru or La or Sb in a supercell of 51 atoms that repeats every 9.3 Å, and the atoms were relaxed in the fixed cell. Each of three unlike sites was calculated.", "The values leave out spin–orbit coupling."], "caution": "Some of these results are doubtful; see the notes after them.", "values": {"replaces": "Ru", "heat_of_solution_from_its_element_eV": 0.15, "chemical_potential_of_the_replaced_atom_for_that_heat_from_its_element_eV": -0.98, "heat_of_solution_at_saturation_eV": 0.81, "change_of_volume_Å3_per_solute_atom": 12.8}, "structure": {"cell": {"a": 9.337}, "sites": [["La", "2a", 0, 0, 0], ["Ru", "8c", 0.25, 0.25, 0.25], ["Sb", "24g", 0, 0.1582, 0.3413]], "relaxed_in": "r²SCAN", "starting_structure": "a calculated one from the Materials Project"}, "ground_state": {"method": "r²SCAN", "program": "dft", "energy_above_hull_meV_per_atom": 0, "magnetic_order": "none"}, "notes_on_the_results": {"notes": ["Its heat of solution on Ru is 0.15 eV, counted from fcc Al (space group Fm-3m). That is for the growth of the host that favours the solute most, with a chemical potential, counted from the element at 0 K, of −0.98 eV for Ru, in equilibrium with elemental Sb and solid La₂Sb₅ (structure by analogy). The heat would be 0.82 eV on La and 0.97 eV on Sb, in the growth that favours each. So those differences needn't be site preferences. The Al prefers the site of Ru to that of Sb by 1.00 eV where the host is grown poorest in Ru, the site of Ru to that of La by 0.55 eV where it is poorest in La, and the site of Ru to that of Sb by 0.33 eV where it is poorest in Sb. At saturation the heat on Ru is 0.81 eV, with chemical potentials, counted from the elements at 0 K, of −0.66 eV for Al and −0.98 eV for Ru, in equilibrium with elemental Sb, solid La₂Sb₅ (structure by analogy) and solid RuAl₂ from the Materials Project. That heat depends on how stable solid La₂Sb₅ really is, for which only a predicted structure was used. The higher the heat at saturation, the less dissolves.", "With the Al on Ru, relaxing moves the nearest atoms: 6 Sb by 0.14 Å outwards. The Al stays on the site, and as nearest neighbours has 6 Sb at 2.77 Å. By the cell's stress and the host's bulk modulus, each atom of Al would swell the crystal by 12.8 Å³, or 54% of a mean atom's volume. For the fixed cell's strain, 0.03 eV has been taken off its energy there. This state has no moments, and no run started with one on the solute.", "On La the Al would change the volume by +7.3 Å³, ends 1.58 Å off the site, and has 4 Sb at 2.58 to 2.80 Å and 2 Ru at 2.83 Å. On Sb it would change the volume by −0.9 Å³, and has 2 Ru at 2.51 Å and 6 Sb at 2.88 to 3.63 Å.", "No site between the atoms was calculated. Each cell was relaxed again after the Al had been pushed 0.3 Å off its place, so that no symmetry could hold it. That lowered the cell's energy by 0.86 eV for the lone Al on La, and the results above are for that form. A lower form may still have been missed. Zero-point motion and the entropy of vibrations are left out.", "The remaining notes are on the crystal's structure and ground state.", "The ground state's Fermi level lies about 0.7 eV below a gap of about 0.4 eV, with 1 hole between them for every 17 atoms."]}, "run_times": {"this_property": ["Choice of a supercell: 2 s on 16 vCPUs (Intel Xeon).", "r²SCAN single point, 11 runs: from 22 s (17 atoms, 432 k-points) to 3.9 min (51 atoms, 144 k-points) on 16 vCPUs (AMD EPYC), summing to 16 min.", "r²SCAN relaxation in a fixed cell, 10 runs (51 atoms, 15 k-points): from 19 s (4 steps) to 2.9 min (15 steps) on 16 vCPUs (AMD EPYC), summing to 10 min.", "Together these used 6.9 vCPU-hours.", "Its runs, timed or not, include those on the perfect crystal, but not any shared ones behind its elements' energies and its competing phases."]}}